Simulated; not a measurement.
{"formula": "Mg2TiRh3", "space_group": "P4/mmm", "property": "Bader charges", "method": {"name": "r²SCAN, with Bader's analysis of the density", "program": "our DFT code", "known_error": "In our tests on over 100 crystals, our DFT code's and VASP's mean charges of an element differed by 0.01 e in the median, and by about 0.3 e at most, in perchlorates, where our DFT code's match a calculation with all the electrons."}, "notes": ["Sites are numbered by element in the order of the structure's list, and are given only where an element's atoms differ by 0.05 e or more.", "A Bader charge is not an oxidation state: in a salt it's usually smaller, and in an alloy it also counts how the atoms share the space.", "Our own script averages the atoms' charges, and gives any maximum of the density on a bond between two like atoms of a non-metal or metalloid to those atoms.", "Electrons between the atoms, as in an electride, count as an atom's unless the density has a maximum there."], "structure": {"cell": {"a": 3.086, "c": 9.266}, "sites": [["Mg", "2g", 0, 0, 0.3377], ["Ti", "1a", 0, 0, 0], ["Rh", "1d", 0.5, 0.5, 0.5], ["Rh", "2h", 0.5, 0.5, 0.1573]], "relaxed_in": "r²SCAN", "starting_structure": "a calculated one from the Open Quantum Materials Database"}, "values": {"mean_charges_e": {"Mg": 1.58, "Ti": 1.53, "Rh": -1.56}, "charges_of_unlike_sites_e": {"Rh1": -1.74, "Rh2": -1.48}, "mean_basin_volumes_Å3": {"Mg": 5.2, "Ti": 9.1, "Rh": 22.9}}, "ground_state": {"method": "r²SCAN", "program": "our DFT code", "energy_above_hull_meV_per_atom": 24, "magnetic_order": "none"}, "notes_on_the_results": {"notes": ["The remaining notes are on the crystal's structure and ground state.", "The crystal lies 24 meV per atom above another structure of this formula, one from Alexandria in space group Cmmm."]}, "run_times": {"this_property": ["Our DFT code, r²SCAN single point with Bader charges (6 atoms, 972 k-points): 16 s on 4 vCPUs (AMD EPYC)."]}}